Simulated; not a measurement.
{"formula": "Cs2NaFeCl6", "space_group": "Fm-3m", "property": "the optical frequencies, with the atoms that move in each", "method": {"name": "lattice dynamics at Γ, starting from the crystal as relaxed in PBE+D3", "program": "our DFT code", "run_in": "PBE+D3", "as_run": ["Our DFT code calculated the vibrations at Γ by perturbation theory in PBE+D3, for the relaxed crystal, in its magnetic order and averaged over that order's domains."], "in_general": "The harmonic frequencies at the zone centre of the primitive cell are calculated in the ground state's own method and magnetic order, for a metal or an insulator. They leave out the longitudinal shift, anharmonicity and the rest of the zone, so they can't show that a crystal is stable. Against 15 or more crystals' measurements, r²SCAN's and HSE06's highest frequency was typically 2 or 3% off, more if soft. Our DFT code gives the force constants, or VASP the forces on displaced atoms, from which our own scripts take them. The scripts impose the crystal's symmetry and the acoustic sum rule, and find the modes."}, "notes": ["Our DFT code calculated the vibrations at Γ by perturbation theory in PBE+D3, for the relaxed crystal, in its magnetic order and averaged over that order's domains."], "values": {"lowest_optical_vibration_at_Γ_in_cm⁻¹": 51, "highest_vibration_at_Γ_without_the_longitudinal_shift_in_cm⁻¹": 280}, "structure": {"cell": {"a": 10.345}, "sites": [["Cs", "8c", 0.25, 0.25, 0.25], ["Na", "4a", 0, 0, 0], ["Fe", "4b", 0.5, 0.5, 0.5], ["Cl", "24e", 0.2676, 0, 0]], "relaxed_in": "PBE+D3", "starting_structure": "a measured one from the Crystallography Open Database"}, "notes_on_the_results": {"notes": ["Optical vibrations at Γ in cm⁻¹, each with the element that has the largest share of its kinetic energy: 51 (×3, 100% Cl), 51 (×3, 99% Cs), 66 (×3, 52% Cs), 102 (×3, 100% Cl), 124 (×3, 45% Na), 154 (×3, 99% Cl), 162 (×2, 100% Cl), 186 (×3, 45% Na), 235 (×3, 69% Cl), 280 (100% Cl). In a polar crystal these are the transverse frequencies.", "Each element's frequency in cm⁻¹, if one of its atoms moved in every primitive cell, all in step, with the other atoms held, as a root mean square over sites and directions: Cs 51, Na 152, Fe 177 and Cl 149. The root mean square of all the frequencies at Γ, with the three acoustic ones as zero, is 139 cm⁻¹."]}, "run_times": {"this_calculation": ["Our DFT code, PBE+D3 DFPT Γ-point phonons with their ground state, 2 runs (20 atoms, spin-polarised): 12 min (36 k-points) and 2.6 h (245 k-points) on 16 vCPUs (Intel Xeon)."]}}